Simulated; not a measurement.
{"series": "Ions by the loss of Cp from ZrCpX, in the gas", "what_changes": "the ligand X", "about": "These values are gathered from the members' own records, and the series may have further members that aren't given here. A pair of members is compared in the methods that have both. The methods disagree on it if two put it in opposite orders, each by more than any stated margin, and it's otherwise too close to tell if one is within that margin. Signs are counted likewise. A percentage is null where the mean size is within the margin. Agreement between methods doesn't show that they're right.", "quantities": [{"quantity": "the threshold at 0 K of dissociative attachment, with the electron on what is lost, in eV", "methods_and_checks": ["A threshold is the least energy that an electron has to bring for the parts at rest, with no barrier or resonance calculated, and a negative one means that the step gives out energy. Single points in PySCF, in a triple-zeta basis with diffuse functions (quadruple zeta for CCSD(T)), on ωB97X-D3(BJ) structures, with a shared spin–orbit shift and, unless the value is vertical, zero-point energy. A member may never have been made. Each ion has the lowest form that any start reached. Other isomers weren't searched for, and may lie lower. Thresholds of attachment aren't checked against measurements."], "members": [{"member": "e⁻ + ZrCp2 → ZrCp + Cp⁻ (X = Cp)", "note": "The doublet of ZrCp lies too close to its quartet to be sure of its spin.", "ωB97M-V": 3.14, "PBE0-D3(BJ)": 2.99, "r²SCAN-D4": 2.92, "B2GP-PLYP-D3(BJ)": 3.27}, {"member": "e⁻ + ZrCpH → ZrH + Cp⁻ (X = H)", "note": "The doublet of ZrH lies too close to its quartet to be sure of its spin.", "ωB97M-V": 2.95, "PBE0-D3(BJ)": 2.89, "r²SCAN-D4": 2.77, "B2GP-PLYP-D3(BJ)": 3.12, "CCSD(T)": 3.14}, {"member": "e⁻ + ZrCpMe → ZrMe + Cp⁻ (X = Me)", "note": "The methods disagree on the spin of ZrMe: the quartet is lower in PBE0-D3(BJ) and r²SCAN-D4, by up to 0.15 eV. The relaxed ZrMe is taken as the doublet in every method. In the reference determinant of CCSD(T), ZrMe is a mixture of spins (⟨S²⟩ is 1.03, against 0.75 for a pure doublet), which makes CCSD(T) and B2GP-PLYP-D3(BJ) less sure.", "ωB97M-V": 2.71, "PBE0-D3(BJ)": 2.89, "r²SCAN-D4": 2.78, "B2GP-PLYP-D3(BJ)": 2.91, "CCSD(T)": 2.8}, {"member": "e⁻ + ZrCpF → ZrF + Cp⁻ (X = F)", "note": "The methods disagree on the spin of ZrF: the quartet is lower in PBE0-D3(BJ) and r²SCAN-D4, by up to 0.18 eV. The relaxed ZrF is taken as the doublet in every method. In the reference determinant of B2GP-PLYP-D3(BJ), ZrF is a mixture of spins (⟨S²⟩ is 0.92, against 0.75 for a pure doublet), which makes B2GP-PLYP-D3(BJ) less sure.", "ωB97M-V": 2.77, "PBE0-D3(BJ)": 3.14, "r²SCAN-D4": 2.97, "B2GP-PLYP-D3(BJ)": 2.99, "CCSD(T)": 2.79}, {"member": "e⁻ + ZrCpCl → ZrCl + Cp⁻ (X = Cl)", "note": "The doublet of ZrCl lies too close to its quartet to be sure of its spin.", "ωB97M-V": 3.2, "PBE0-D3(BJ)": 3.18, "r²SCAN-D4": 3.06, "B2GP-PLYP-D3(BJ)": 3.38, "CCSD(T)": 3.4}, {"member": "e⁻ + ZrCpBr → ZrBr + Cp⁻ (X = Br)", "note": "The doublet of ZrBr lies too close to its quartet to be sure of its spin.", "ωB97M-V": 3.23, "PBE0-D3(BJ)": 3.19, "r²SCAN-D4": 3.07, "B2GP-PLYP-D3(BJ)": 3.38, "CCSD(T)": 3.43}, {"member": "e⁻ + ZrCp(NH2) → Zr(NH2) + Cp⁻ (X = NH2, amido)", "note": "The methods disagree on the spin of Zr(NH2): the quartet is lower in PBE0-D3(BJ) and r²SCAN-D4, by up to 0.06 eV. The relaxed Zr(NH2) is taken as the doublet in every method. In the reference determinant of B2GP-PLYP-D3(BJ), Zr(NH2) is a mixture of spins (⟨S²⟩ is 0.93, against 0.75 for a pure doublet), which makes B2GP-PLYP-D3(BJ) less sure.", "ωB97M-V": 2.66, "PBE0-D3(BJ)": 2.93, "r²SCAN-D4": 2.87, "B2GP-PLYP-D3(BJ)": 2.86, "CCSD(T)": 2.69}, {"member": "e⁻ + ZrCp(NMe2) → Zr(NMe2) + Cp⁻ (X = NMe2, dimethylamido)", "note": "The methods disagree on the spin of Zr(NMe2): the quartet is lower in r²SCAN-D4, by up to 0.06 eV. The relaxed Zr(NMe2) is taken as the doublet in every method.", "ωB97M-V": 2.59, "PBE0-D3(BJ)": 2.84, "r²SCAN-D4": 2.79, "B2GP-PLYP-D3(BJ)": 2.73, "CCSD(T)": 2.59}, {"member": "e⁻ + ZrCp(OH) → Zr(OH) + Cp⁻ (X = OH, hydroxo)", "note": "In the reference determinant of B2GP-PLYP-D3(BJ), Zr(OH) is a mixture of spins (⟨S²⟩ is 0.98, against 0.75 for a pure doublet), which makes B2GP-PLYP-D3(BJ) less sure.", "ωB97M-V": 2.69, "PBE0-D3(BJ)": 3.01, "r²SCAN-D4": 2.94, "B2GP-PLYP-D3(BJ)": 2.91, "CCSD(T)": 2.72}], "agreement": {"margin": 0.05, "all methods": {"on_each_member's_sign": {"agree": 9, "disagree": 0}, "on_each_pair's_order": {"agree": 19, "disagree": 6, "too_close_to_tell": 11}}, "PBE0-D3(BJ) against ωB97M-V": {"on_each_member's_sign": {"agree": 9, "disagree": 0}, "on_each_pair's_order": {"agree": 22, "disagree": 3, "too_close_to_tell": 11}, "mean_difference": 0.124, "mean_absolute_difference_as_percent_of_the_mean_size": 6.4, "mean_absolute_difference_in_changes_between_members_as_percent_of_their_mean_size": 77.3}, "r²SCAN-D4 against ωB97M-V": {"on_each_member's_sign": {"agree": 9, "disagree": 0}, "on_each_pair's_order": {"agree": 22, "disagree": 3, "too_close_to_tell": 11}, "mean_difference": 0.0256, "mean_absolute_difference_as_percent_of_the_mean_size": 6.3, "mean_absolute_difference_in_changes_between_members_as_percent_of_their_mean_size": 77.3}, "B2GP-PLYP-D3(BJ) against ωB97M-V": {"on_each_member's_sign": {"agree": 9, "disagree": 0}, "on_each_pair's_order": {"agree": 32, "disagree": 0, "too_close_to_tell": 4}, "mean_difference": 0.179, "mean_absolute_difference_as_percent_of_the_mean_size": 6.2, "mean_absolute_difference_in_changes_between_members_as_percent_of_their_mean_size": 13.7}, "CCSD(T) against ωB97M-V": {"on_each_member's_sign": {"agree": 8, "disagree": 0}, "on_each_pair's_order": {"agree": 23, "disagree": 0, "too_close_to_tell": 5}, "mean_difference": 0.095, "mean_absolute_difference_as_percent_of_the_mean_size": 3.3, "mean_absolute_difference_in_changes_between_members_as_percent_of_their_mean_size": 35.4}}}, {"quantity": "the threshold at 0 K of dissociative ionisation, in eV", "methods_and_checks": ["A threshold is the least energy that an electron has to bring for the parts at rest, with no barrier or resonance calculated, and a negative one means that the step gives out energy. Single points in PySCF, in a triple-zeta basis with diffuse functions (quadruple zeta for CCSD(T)), on ωB97X-D3(BJ) structures, with a shared spin–orbit shift and, unless the value is vertical, zero-point energy. A member may never have been made. Each ion has the lowest form that any start reached. Other isomers weren't searched for, and may lie lower. The check that follows covers only the members that are marked as within it. On 16 measured thresholds of dissociative ionisation (of halomethanes, three hydrides and three carbonyls), ωB97M-V is off by a mean of 0.25 eV (2.1%), which passes the limit of 3% that was set beforehand, as do its trends."], "members": [{"member": "e⁻ + ZrCp2 → ZrCp⁺ + Cp + 2 e⁻ (X = Cp)", "ωB97M-V": 10.27, "PBE0-D3(BJ)": 10.2, "r²SCAN-D4": 10.11, "B2GP-PLYP-D3(BJ)": 10.43}, {"member": "e⁻ + ZrCpH → ZrH⁺ + Cp + 2 e⁻ (X = H)", "note": "ωB97M-V is 0.36 eV from CCSD(T) for this value, so the main value is unsure.", "ωB97M-V": 11.15, "PBE0-D3(BJ)": 11.28, "r²SCAN-D4": 11.26, "B2GP-PLYP-D3(BJ)": 11.46, "CCSD(T)": 11.51}, {"member": "e⁻ + ZrCpMe → ZrMe⁺ + Cp + 2 e⁻ (X = Me)", "ωB97M-V": 10.69, "PBE0-D3(BJ)": 10.7, "r²SCAN-D4": 10.61, "B2GP-PLYP-D3(BJ)": 10.84, "CCSD(T)": 10.89}, {"member": "e⁻ + ZrCpF → ZrF⁺ + Cp + 2 e⁻ (X = F)", "ωB97M-V": 11.32, "PBE0-D3(BJ)": 11.42, "r²SCAN-D4": 11.31, "B2GP-PLYP-D3(BJ)": 11.53, "CCSD(T)": 11.5}, {"member": "e⁻ + ZrCpCl → ZrCl⁺ + Cp + 2 e⁻ (X = Cl)", "ωB97M-V": 11.5, "PBE0-D3(BJ)": 11.53, "r²SCAN-D4": 11.42, "B2GP-PLYP-D3(BJ)": 11.67, "CCSD(T)": 11.69}, {"member": "e⁻ + ZrCpBr → ZrBr⁺ + Cp + 2 e⁻ (X = Br)", "ωB97M-V": 11.5, "PBE0-D3(BJ)": 11.5, "r²SCAN-D4": 11.38, "B2GP-PLYP-D3(BJ)": 11.63, "CCSD(T)": 11.69}, {"member": "e⁻ + ZrCp(NH2) → Zr(NH2)⁺ + Cp + 2 e⁻ (X = NH2, amido)", "ωB97M-V": 10.51, "PBE0-D3(BJ)": 10.54, "r²SCAN-D4": 10.44, "B2GP-PLYP-D3(BJ)": 10.7, "CCSD(T)": 10.73}, {"member": "e⁻ + ZrCp(NMe2) → Zr(NMe2)⁺ (rearranged) + Cp + 2 e⁻ (X = NMe2, dimethylamido)", "note": "Zr(NMe2)⁺ has 1 new Zr–C contact at a bonding distance (2.59 Å) and 1 new Zr–H contact at a bonding distance (2.32 Å). So this value isn't comparable with an intact ion's.", "ωB97M-V": 10.11, "PBE0-D3(BJ)": 10.07, "r²SCAN-D4": 9.97, "B2GP-PLYP-D3(BJ)": 10.22, "CCSD(T)": 10.28}, {"member": "e⁻ + ZrCp(OH) → Zr(OH)⁺ + Cp + 2 e⁻ (X = OH, hydroxo)", "ωB97M-V": 10.69, "PBE0-D3(BJ)": 10.73, "r²SCAN-D4": 10.63, "B2GP-PLYP-D3(BJ)": 10.88, "CCSD(T)": 10.89}], "agreement": {"margin": 0.05, "all methods": {"on_each_member's_sign": {"agree": 9, "disagree": 0}, "on_each_pair's_order": {"agree": 33, "disagree": 0, "too_close_to_tell": 3}}, "PBE0-D3(BJ) against ωB97M-V": {"on_each_member's_sign": {"agree": 9, "disagree": 0}, "on_each_pair's_order": {"agree": 34, "disagree": 0, "too_close_to_tell": 2}, "mean_difference": 0.0256, "mean_absolute_difference_as_percent_of_the_mean_size": 0.5, "mean_absolute_difference_in_changes_between_members_as_percent_of_their_mean_size": 11.7}, "r²SCAN-D4 against ωB97M-V": {"on_each_member's_sign": {"agree": 9, "disagree": 0}, "on_each_pair's_order": {"agree": 33, "disagree": 0, "too_close_to_tell": 3}, "mean_difference": -0.0678, "mean_absolute_difference_as_percent_of_the_mean_size": 0.8, "mean_absolute_difference_in_changes_between_members_as_percent_of_their_mean_size": 14.1}, "B2GP-PLYP-D3(BJ) against ωB97M-V": {"on_each_member's_sign": {"agree": 9, "disagree": 0}, "on_each_pair's_order": {"agree": 34, "disagree": 0, "too_close_to_tell": 2}, "mean_difference": 0.18, "mean_absolute_difference_as_percent_of_the_mean_size": 1.7, "mean_absolute_difference_in_changes_between_members_as_percent_of_their_mean_size": 10.2}, "CCSD(T) against ωB97M-V": {"on_each_member's_sign": {"agree": 8, "disagree": 0}, "on_each_pair's_order": {"agree": 25, "disagree": 0, "too_close_to_tell": 3}, "mean_difference": 0.214, "mean_absolute_difference_as_percent_of_the_mean_size": 2.0, "mean_absolute_difference_in_changes_between_members_as_percent_of_their_mean_size": 9.2}}}, {"quantity": "the threshold at 0 K of dissociative attachment, with the electron on what remains, in eV", "methods_and_checks": ["A threshold is the least energy that an electron has to bring for the parts at rest, with no barrier or resonance calculated, and a negative one means that the step gives out energy. Single points in PySCF, in a triple-zeta basis with diffuse functions (quadruple zeta for CCSD(T)), on ωB97X-D3(BJ) structures, with a shared spin–orbit shift and, unless the value is vertical, zero-point energy. A member may never have been made. Each ion has the lowest form that any start reached. Other isomers weren't searched for, and may lie lower. Thresholds of attachment aren't checked against measurements."], "members": [{"member": "e⁻ + ZrCp2 → ZrCp⁻ + Cp (X = Cp)", "note": "In ωB97M-V, ZrCp⁻ is a mixture of spins (⟨S²⟩ is 2.20, against 2.00 for a pure triplet), and no energy is corrected for that.", "ωB97M-V": 4.28, "PBE0-D3(BJ)": 4.11, "r²SCAN-D4": 3.97, "B2GP-PLYP-D3(BJ)": 4.43}, {"member": "e⁻ + ZrCpH → ZrH⁻ + Cp (X = H)", "note": "In the reference determinant of B2GP-PLYP-D3(BJ), ZrH⁻ is a mixture of spins (⟨S²⟩ is 2.27, against 2.00 for a pure triplet), which makes B2GP-PLYP-D3(BJ) less sure.", "ωB97M-V": 3.98, "PBE0-D3(BJ)": 4.01, "r²SCAN-D4": 3.85, "B2GP-PLYP-D3(BJ)": 4.26, "CCSD(T)": 4.01}, {"member": "e⁻ + ZrCpMe → ZrMe⁻ + Cp (X = Me)", "note": "In the reference determinant of B2GP-PLYP-D3(BJ), ZrMe⁻ is a mixture of spins (⟨S²⟩ is 2.21, against 2.00 for a pure triplet), which makes B2GP-PLYP-D3(BJ) less sure.", "ωB97M-V": 3.87, "PBE0-D3(BJ)": 3.92, "r²SCAN-D4": 3.78, "B2GP-PLYP-D3(BJ)": 4.15, "CCSD(T)": 3.92}, {"member": "e⁻ + ZrCpF → ZrF⁻ + Cp (X = F)", "note": "In the reference determinant of B2GP-PLYP-D3(BJ), ZrF⁻ is a mixture of spins (⟨S²⟩ is 2.21, against 2.00 for a pure triplet), which makes B2GP-PLYP-D3(BJ) less sure.", "ωB97M-V": 3.77, "PBE0-D3(BJ)": 3.87, "r²SCAN-D4": 3.81, "B2GP-PLYP-D3(BJ)": 4.12, "CCSD(T)": 3.82}, {"member": "e⁻ + ZrCpCl → ZrCl⁻ + Cp (X = Cl)", "note": "In the reference determinant of B2GP-PLYP-D3(BJ), ZrCl⁻ is a mixture of spins (⟨S²⟩ is 2.22, against 2.00 for a pure triplet), which makes B2GP-PLYP-D3(BJ) less sure.", "ωB97M-V": 3.85, "PBE0-D3(BJ)": 3.96, "r²SCAN-D4": 3.85, "B2GP-PLYP-D3(BJ)": 4.14, "CCSD(T)": 3.92}, {"member": "e⁻ + ZrCpBr → ZrBr⁻ + Cp (X = Br)", "note": "In the reference determinant of B2GP-PLYP-D3(BJ), ZrBr⁻ is a mixture of spins (⟨S²⟩ is 2.22, against 2.00 for a pure triplet), which makes B2GP-PLYP-D3(BJ) less sure.", "ωB97M-V": 3.82, "PBE0-D3(BJ)": 3.94, "r²SCAN-D4": 3.82, "B2GP-PLYP-D3(BJ)": 4.09, "CCSD(T)": 3.89}, {"member": "e⁻ + ZrCp(NH2) → Zr(NH2)⁻ + Cp (X = NH2, amido)", "note": "In the reference determinant of B2GP-PLYP-D3(BJ), Zr(NH2)⁻ is a mixture of spins (⟨S²⟩ is 2.16, against 2.00 for a pure triplet), which makes B2GP-PLYP-D3(BJ) less sure.", "ωB97M-V": 4.02, "PBE0-D3(BJ)": 4.08, "r²SCAN-D4": 3.98, "B2GP-PLYP-D3(BJ)": 4.3, "CCSD(T)": 4.05}, {"member": "e⁻ + ZrCp(NMe2) → Zr(NMe2)⁻ + Cp (X = NMe2, dimethylamido)", "note": "In the reference determinant of B2GP-PLYP-D3(BJ), Zr(NMe2)⁻ is a mixture of spins (⟨S²⟩ is 2.20, against 2.00 for a pure triplet), which makes B2GP-PLYP-D3(BJ) less sure.", "ωB97M-V": 3.95, "PBE0-D3(BJ)": 4.01, "r²SCAN-D4": 3.9, "B2GP-PLYP-D3(BJ)": 4.24, "CCSD(T)": 3.99}, {"member": "e⁻ + ZrCp(OH) → Zr(OH)⁻ + Cp (X = OH, hydroxo)", "note": "In the reference determinant of B2GP-PLYP-D3(BJ), Zr(OH)⁻ is a mixture of spins (⟨S²⟩ is 2.21, against 2.00 for a pure triplet), which makes B2GP-PLYP-D3(BJ) less sure.", "ωB97M-V": 4.04, "PBE0-D3(BJ)": 4.1, "r²SCAN-D4": 4.02, "B2GP-PLYP-D3(BJ)": 4.38, "CCSD(T)": 4.1}], "agreement": {"margin": 0.05, "all methods": {"on_each_member's_sign": {"agree": 9, "disagree": 0}, "on_each_pair's_order": {"agree": 21, "disagree": 0, "too_close_to_tell": 15}}, "PBE0-D3(BJ) against ωB97M-V": {"on_each_member's_sign": {"agree": 9, "disagree": 0}, "on_each_pair's_order": {"agree": 24, "disagree": 0, "too_close_to_tell": 12}, "mean_difference": 0.0467, "mean_absolute_difference_as_percent_of_the_mean_size": 2.1, "mean_absolute_difference_in_changes_between_members_as_percent_of_their_mean_size": 47.6}, "r²SCAN-D4 against ωB97M-V": {"on_each_member's_sign": {"agree": 9, "disagree": 0}, "on_each_pair's_order": {"agree": 21, "disagree": 0, "too_close_to_tell": 15}, "mean_difference": -0.0667, "mean_absolute_difference_as_percent_of_the_mean_size": 1.9, "mean_absolute_difference_in_changes_between_members_as_percent_of_their_mean_size": 63.5}, "B2GP-PLYP-D3(BJ) against ωB97M-V": {"on_each_member's_sign": {"agree": 9, "disagree": 0}, "on_each_pair's_order": {"agree": 26, "disagree": 0, "too_close_to_tell": 10}, "mean_difference": 0.281, "mean_absolute_difference_as_percent_of_the_mean_size": 7.1, "mean_absolute_difference_in_changes_between_members_as_percent_of_their_mean_size": 33.0}, "CCSD(T) against ωB97M-V": {"on_each_member's_sign": {"agree": 8, "disagree": 0}, "on_each_pair's_order": {"agree": 21, "disagree": 0, "too_close_to_tell": 7}, "mean_difference": 0.05, "mean_absolute_difference_as_percent_of_the_mean_size": 1.3, "mean_absolute_difference_in_changes_between_members_as_percent_of_their_mean_size": 16.1}}}]}